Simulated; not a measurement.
{"formula": "NiCr11S16", "space_group": "P-1", "property": "plasma frequency and Fermi velocity", "method": {"name": "r²SCAN", "program": "The DFT code and BoltzTraP2 26.3.1", "known_error": "In our tests on 28 metals, its plasma frequencies missed the measured ones by 13% in the median and were mostly too high, most of all in the magnets Fe and FeSn, at 1.7 and 2.6 times the measured."}, "notes": ["BoltzTraP2 interpolated the bands from 4754 irreducible k-points. The sums over the Fermi surface are at 300 K, without spin–orbit coupling. The plasma frequency is Drude's, unscreened. All electrons are taken to have one mean free path λ, which isn't calculated. Correlations that make electrons heavier are left out.", "These are the figures of the magnetic order that is given, and can change much with that order.", "The remaining notes are on the crystal's structure and ground state.", "Without a U, r²SCAN can turn an insulating sulfide or selenide with moments into a metal, as r²SCAN did GaV₄S₈ in our tests, though most such metals had no gap in HSE06 either.", "r²SCAN can give a metal moments that are too large, or that the real one lacks, and can choose the wrong order.", "r²SCAN's large moments on Cr made several metals' volumes over 5% too large in our tests."], "caution": "The crystal's structure or ground state is in some doubt; see the notes after the results.", "values": {"plasma_frequency_eV": 1.18, "rms_fermi_velocity_1e5_m_per_s": 1.98, "resistivity_times_mean_free_path_1e-16_ohm_m2": 76.6, "lowest_plasma_frequency_eV": 0.79, "highest_plasma_frequency_eV": 1.39, "resistivity_times_mean_free_path_along_best_axis_1e-16_ohm_m2": 56.1, "resistivity_times_mean_free_path_along_worst_axis_1e-16_ohm_m2": 154, "spin_polarisation_of_current_percent": 100}, "structure": {"cell": {"a": 6.958, "b": 8.177, "c": 8.278, "alpha": 93.2, "beta": 91.05, "gamma": 90.55}, "sites": [["Ni", "1a", 0, 0, 0], ["Cr", "1h", 0.5, 0.5, 0.5], ["Cr", "2i", 0.0107, 0.7499, 0.7325], ["Cr", "2i", 0.2404, 0.0027, 0.5156], ["Cr", "2i", 0.2463, 0.7524, 0.2488], ["Cr", "2i", 0.2591, 0.4898, 0.9817], ["Cr", "2i", 0.4859, 0.7669, 0.767], ["S", "2i", 0.0095, 0.7028, 0.0283], ["S", "2i", 0.0014, 0.7973, 0.4541], ["S", "2i", 0.2409, 0.9613, 0.796], ["S", "2i", 0.2419, 0.0459, 0.2198], ["S", "2i", 0.2556, 0.5498, 0.7055], ["S", "2i", 0.2591, 0.4492, 0.2783], ["S", "2i", 0.4916, 0.7055, 0.0425], ["S", "2i", 0.4933, 0.8003, 0.4694]], "relaxed_in": "r²SCAN", "starting_structure": "a calculated one from the Materials Project"}, "ground_state": {"method": "r²SCAN", "program": "dft", "energy_above_hull_meV_per_atom": 12, "magnetic_order": "ferrimagnetic", "kind_of_order_is_decided_in_this_method": false}, "notes_on_the_results": {"notes": ["The plasma frequency is 1.39 eV at 15° from [1−10], 1.27 at 16° from the normal to the ab plane and 0.79 at 12° from [110], with a root mean square of 1.18.", "The resistivity times λ is 56.1 × 10⁻¹⁶ Ω m² at 10° from [1−10], 67.4 at 11° from the normal to the ab plane and 154 at 13° from [110], with a harmonic mean of 76.6.", "The mean plasma frequency is 1.18 eV for the majority spin and 0.00 eV for the minority spin, which add in squares. In these sums the two spins have 0.23 and 0.00 states per eV and atom. With one relaxation time, the current's spin polarisation is 100%, in favour of the majority spin.", "The remaining notes are on the crystal's structure and ground state.", "The magnetic order is undecided, since the lowest states are too close to rank with confidence.", "The ground state's Fermi level lies about 0.6 eV above a gap of about 0.3 eV, with 3 electrons between them for every 28 atoms."]}, "run_times": {"this_property": ["r²SCAN single point with band energies, 38 runs (28 atoms, 180 k-points, spin-polarised): from 2.4 min (bands at 192 k-points) to 3.9 min (bands at 264 k-points) on 16 vCPUs (AMD EPYC), summing to 2.0 h.", "BoltzTraP2, band interpolation and Boltzmann transport, 4 runs (28 atoms, 9 bands): from 2 s (82 irreducible k-points) to 14 s (1,732 irreducible k-points) on 4 vCPUs (AMD EPYC), summing to 22 s.", "BoltzTraP2, band interpolation and Boltzmann transport (28 atoms, 9 bands, 4,754 irreducible k-points): 67 s on 32 vCPUs (AMD EPYC).", "Together these used 32 vCPU-hours."]}}